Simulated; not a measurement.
{"formula": "Ba2BiSnS5", "space_group": "Cmc2_1", "property": "Mössbauer parameters", "of": {"nucleus": "119Sn"}, "method": {"name": "r²SCAN+rVV10", "program": "dft", "known_error": "In our tests its isomer shifts missed 27 measured ones by 0.12 mm/s on average, and its splittings were typically a quarter off, and too large for tin(II)."}, "notes": ["The parameters are for atoms at rest. Velocities are for the γ ray of 23.87 keV. The splitting has the sign of eQVzz, for the excited level's tabulated quadrupole moment Q of −132 mb (Stone, IAEA, INDC(NDS)-0833, 2021).", "The isomer shift is against CaSnO₃ or SnO₂, from the density at the nucleus by a straight line that is fitted to the measured shifts of 27 sites. How well it ranks similar crystals hasn't been tested.", "Spin–orbit coupling is left out, which can move the gradients at and beside Bi and Sn. In our tests it moved some heavy elements' by next to nothing, and Bi's in Bi₂Se₃ by over half.", "Where the asymmetry is near 1, the signs and Vzz's axis say little."], "values": {"sites": {"Sn": {"isomer_shift_mm_per_s": 2.32, "quadrupole_splitting_mm_per_s": 1.09, "Vzz_1e21_V_per_m2": 11.4, "asymmetry": 0.98}}}, "structure": {"cell": {"a": 4.499, "b": 17.994, "c": 12.276}, "sites": [["Ba", "4a", 0, 0.1137, 0], ["Ba", "4a", 0, 0.1269, 0.3762], ["Bi", "4a", 0, 0.217, 0.6641], ["Sn", "4a", 0, 0.4459, 0.2359], ["S", "4a", 0, 0.04, 0.6521], ["S", "4a", 0, 0.2877, 0.0231], ["S", "4a", 0, 0.3154, 0.3194], ["S", "4a", 0, 0.359, 0.6855], ["S", "4a", 0, 0.4969, 0.9159]], "relaxed_in": "r²SCAN+rVV10", "starting_structure": "a calculated one from the Alexandria database"}, "ground_state": {"method": "r²SCAN+rVV10", "program": "dft", "energy_above_hull_meV_per_atom": 32, "magnetic_order": "none"}, "notes_on_the_results": {"notes": ["At Sn the asymmetry is so near 1 that the quadrupole splitting and Vzz have no sign.", "By Löwdin's projections, Sn's valence shell holds 1.43 s and 1.95 p electrons, of which the p orbital along the axis of Vzz holds 0.59 electrons, and the two across it 0.68 each on average. These counts move charge from anions to cations, so they compare only between sites with like neighbours, and to about 0.03 electron. In our tests an imbalance of under 0.2 electron followed the gradient poorly. In a few test crystals an s electron was worth about +3.6 mm/s of shift, and a p electron −0.4."]}, "run_times": {"this_property": ["r²SCAN+rVV10 single point with electric field gradients, 2 runs (18 atoms): 27 s (180 k-points) and 41 s (432 k-points) on 16 vCPUs (AMD EPYC).", "r²SCAN+rVV10 single point (18 atoms, 180 k-points): 43 s on 16 vCPUs (AMD EPYC).", "Together these used 30 vCPU-minutes."]}}